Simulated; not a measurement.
{"formula": "AgPb5Br12", "space_group": "C2/m", "property": "altermagnetism and spin splitting", "method": {"name": "r²SCAN+rVV10", "program": "dft", "known_error": "Its classing of a given order agreed with a second analysis for all 137 antiferromagnets in our tests, so it is as sure as the calculated order and structure."}, "notes": ["These values belong to the calculated collinear order, which may well not be the real one, and another order would have others.", "The values leave out spin–orbit coupling.", "The remaining notes are on the crystal's structure and ground state.", "Without a U, the gap in r²SCAN+rVV10 of a compound with moments on an open d shell can be several times too narrow.", "r²SCAN+rVV10 can choose the wrong magnetic order, or give one to a crystal that really has none."], "caution": "The crystal's structure or ground state is in some doubt; see the notes after the results.", "values": {"is_altermagnet": false, "largest_spin_moment_within_a_sphere_μB": 0.31}, "structure": {"cell": {"a": 7.582, "b": 12.984, "c": 12.769, "beta": 103.51}, "sites": [["Ag", "2a", 0, 0, 0], ["Pb", "2d", 0, 0.5, 0.5], ["Pb", "4g", 0, 0.3398, 0], ["Pb", "4h", 0, 0.1667, 0.5], ["Br", "4i", 0.1158, 0, 0.3654], ["Br", "4i", 0.2902, 0, 0.8637], ["Br", "8j", 0.1957, 0.1437, 0.121], ["Br", "8j", 0.1136, 0.3324, 0.3618]], "relaxed_in": "r²SCAN+rVV10", "starting_structure": "a calculated one from the Alexandria database"}, "ground_state": {"method": "r²SCAN+rVV10", "program": "dft", "energy_above_hull_meV_per_atom": 51, "magnetic_order": "antiferromagnetic", "kind_of_order_is_decided_in_this_method": false}, "notes_on_the_results": {"notes": ["In the calculated order, spins are parallel out to 7.58 Å, and opposed in all of the Ag–Ag pairs at 12.77 Å and in none at 12.98 Å. The real crystal's pattern can be another.", "It isn't an altermagnet, since a translation takes one spin's atoms to the other's, which makes the two spins' bands the same at every k-point. None of the orders that were searched is one.", "The remaining notes are on the crystal's structure and ground state.", "The crystal's relaxation moved far from the starting structure.", "The magnetic order is undecided, since the lowest states are too close to rank with confidence. The spins lie 7.5 Å or more apart and hardly couple, so they would be paramagnetic at all but the lowest temperatures.", "The ground state's band edges weren't searched for again with spin–orbit coupling, so its gap with that may be too wide."]}}